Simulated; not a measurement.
{"formula": "GaH2P3O10·2H2O", "space_group": "P2/c", "property": "Seebeck coefficient against doping and temperature", "of": {"carriers": "holes"}, "method": {"name": "Boltzmann equation at a constant relaxation time, on r²SCAN's bands with spin–orbit coupling and without rVV10", "program": "The DFT code and BoltzTraP2 26.3.1", "known_error": "In our only tests with gaps over 1 eV in r²SCAN, on three oxides and TiCoSb, whose gaps reach 2.2 eV, it fell short of all 14 measured coefficients, typically by a third. Our checks add no k-points between the lines that a note describes, so a value can occasionally be off by several times what they show, above all where many bands cross near an edge, as in a supercell."}, "notes": ["Each mass is that of one parabolic band with as many holes and the same conductivity or Seebeck coefficient.", "The values without an axis are for grains of all orientations side by side. In so low a symmetry the axes are the conductivity's principal ones, which are found anew at each doping and temperature.", "While one sign of carrier conducts, the coefficient depends on how the relaxation time changes with energy, and not on its length. The second set of values has scattering in proportion to the density of states, which in doped crystals missed measurements by more, nearly always falling short, and sometimes had the wrong sign.", "Doping only moves the Fermi level in the static crystal's bands, which is crude at 10²¹ per cm³. Phonon drag and polarons are left out, and whether the crystal can be so doped or so heated isn't calculated.", "The remaining notes are on the crystal's structure and ground state.", "The gap in r²SCAN+rVV10 is typically 20 to 30% too narrow, by our tests."], "caution": "Some of these results are doubtful; see the notes after them.", "structure": {"cell": {"a": 7.824, "b": 4.877, "c": 11.759, "beta": 96.44}, "sites": [["Ga", "2a", 0, 0, 0], ["H", "4g", 0.2996, 0.0918, 0.3728], ["H", "4g", 0.4773, 0.0459, 0.8615], ["H", "4g", 0.5048, 0.3777, 0.3647], ["P", "2e", 0, 0.7567, 0.25], ["P", "4g", 0.2263, 0.4924, 0.0965], ["O", "4g", 0.0773, 0.0833, 0.8517], ["O", "4g", 0.1449, 0.44, 0.7142], ["O", "4g", 0.1456, 0.3216, 0.5035], ["O", "4g", 0.1999, 0.1908, 0.0751], ["O", "4g", 0.4115, 0.1213, 0.3469], ["O", "4g", 0.4199, 0.4449, 0.6242]], "relaxed_in": "r²SCAN+rVV10", "starting_structure": "a calculated one from the Materials Cloud three-dimensional crystals database, as copied in the data set Massive Atomic Diversity"}, "values": {"net_doping_per_cm3": [1e+18, 1e+19, 1e+20, 1e+21], "seebeck_coefficient_microvolt_per_K": {"300 K": [710, 512, 314, 116], "600 K": [764, 565, 367, 168], "900 K": [804, 606, 407, 210]}, "seebeck_coefficient_with_scattering_by_density_of_states_microvolt_per_K": {"300 K": [681, 482, 284, 85], "600 K": [735, 537, 338, 137], "900 K": [774, 576, 377, 178]}, "seebeck_coefficient_by_axis_microvolt_per_K": {"best conducting": {"300 K": [689, 490, 292, 93], "600 K": [752, 553, 355, 159], "900 K": [800, 602, 404, null]}, "second": {"300 K": [729, 530, 332, 130], "600 K": [768, 570, 371, 169], "900 K": [802, 603, 405, 205]}, "third": {"300 K": [741, 542, 344, 143], "600 K": [780, 582, 383, 181], "900 K": [814, 616, 417, 219]}}, "conductivity_over_relaxation_time_1e18_per_ohm_m_s": {"300 K": [0.0045, 0.045, 0.44, 3.8], "600 K": [0.0027, 0.027, 0.26, 2.3], "900 K": [0.0017, 0.017, 0.17, 1.5]}, "conductivity_over_relaxation_time_by_axis_1e18_per_ohm_m_s": {"best conducting": {"300 K": [0.007, 0.07, 0.68, 5.1], "600 K": [0.0036, 0.036, 0.35, 2.9], "900 K": [0.0022, 0.022, 0.22, null]}, "second": {"300 K": [0.004, 0.04, 0.4, 3.8], "600 K": [0.0026, 0.026, 0.26, 2.3], "900 K": [0.0017, 0.017, 0.17, 1.5]}, "third": {"300 K": [0.0024, 0.024, 0.24, 2.4], "600 K": [0.0018, 0.018, 0.17, 1.6], "900 K": [0.0012, 0.012, 0.12, 1.1]}}, "fermi_level_below_the_valence_band_top_eV": {"300 K": [-0.16, -0.1, -0.04, 0.03], "600 K": [-0.38, -0.26, -0.14, -0.01], "900 K": [-0.62, -0.44, -0.26, -0.07]}, "conductivity_mass_in_electron_masses": {"300 K": [6.3, 6.3, 6.4, 7.5], "600 K": [11, 11, 11, 13], "900 K": [17, 17, 17, 19]}, "seebeck_mass_in_electron_masses": {"300 K": [5.4, 5.4, 5.3, 4.3], "600 K": [4.0, 4.0, 4.0, 3.6], "900 K": [3.7, 3.7, 3.7, 3.5]}, "highest_power_factor_over_relaxation_time_1e10_W_per_m_K2_s": {"300 K": 6.4, "600 K": 6.5, "900 K": 6.6}, "doping_at_that_power_factor_per_cm3": {"300 K": 4e+20, "600 K": 7e+20, "900 K": 1e+21}, "seebeck_coefficient_at_that_power_factor_microvolt_per_K": {"300 K": 185, "600 K": 197, "900 K": 210}, "gap_of_these_bands_eV": 6.23}, "ground_state": {"method": "r²SCAN+rVV10", "program": "dft", "energy_above_hull_meV_per_atom": 9, "magnetic_order": "none"}, "notes_on_the_results": {"notes": ["The holes are so heavy that they may hop rather than move in bands, which the calculation assumes.", "The bands have a gap of 6.23 eV, against a gap of 6.23 eV without spin–orbit coupling.", "Within 0.3 eV of their top, the valence bands have maxima at Γ (one valley), at Γ (one valley, 0.04 eV lower), at the zone-boundary point k = (0, 0.5, 0) (one valley, 0.19 eV lower), at the zone-boundary point k = (0.5, 0.5, −0.5) (one valley, 0.22 eV lower) and further off at other points. Here k is in the reciprocal axes of the conventional cell. Valleys with a barrier of under 15 meV between them count as one. Where two bands cross, the interpolation can make the crossing look like a valley.", "The sums count the calculated bands' states within 1.2 eV of the band edges, with BoltzTraP2's limit on the Fermi function's argument (fd._FD_XMAX) set to 60. For the second set, our script finds the mean squared velocity at each energy in bins of 0.005 meV, on up to eight randomly shifted k-meshes.", "BoltzTraP2 interpolated the bands from 253 k-points that symmetry leaves distinct, and misses further points near the edges by about 1 meV. The crystal's lattice planes lie up to 11.7 Å apart, so each k-point near a band edge was put on a line of 12 across the zone, at right angles to those planes. As a check, the sums were repeated with lines of half as many, and with a Fourier series that is smoother from one line to the next, each time with other random shifts. That changes the given tables of Seebeck coefficients and conductivities by 5% or less, with a coefficient's size taken as at least 86 μV/K and at most 500. Any that it changes by over 5%, or doesn't give, is null, as is an axis's coefficient wherever its conductivity is. So is any mass or power factor that rests on one, or itself changes by over 10%, or whose best doping isn't settled.", "The highest power factor is sought among the dopings of 10¹⁷ to 10²¹ per cm³ that give the coefficient the carriers' own sign, and leave the Fermi level within 0.5 eV of the gap. At 900 K it is still rising at one of those limits."]}, "run_times": {"this_property": ["r²SCAN single point (44 atoms, 24 k-points): 17 s on 4 vCPUs (AMD EPYC).", "r²SCAN single point (44 atoms, 96 k-points): 15 s on 16 vCPUs (AMD EPYC).", "r²SCAN single point with band energies, 2 runs (44 atoms, 24 k-points): 8 s (bands at 11 k-points) and 17 s (bands at 76 k-points) on 16 vCPUs (AMD EPYC).", "r²SCAN+SOC single point with band energies, 3 runs (44 atoms, 24 k-points): from 34 s (bands at 10 k-points) to 88 s (bands at 75 k-points) on 16 vCPUs (Intel Xeon), summing to 3.3 min.", "r²SCAN+SOC single point with band energies (44 atoms, 24 k-points, bands at 165 k-points): 4.2 min on 16 vCPUs (Intel Xeon).", "BoltzTraP2, band interpolation and Boltzmann transport, 3 runs (44 atoms, 21 bands): from 25 s to 26 s (both of those: 253 irreducible k-points) on 4 vCPUs (AMD EPYC), summing to 76 s.", "BoltzTraP2, band interpolation and search for valleys (44 atoms, 21 bands, 94 irreducible k-points): 2 s on 4 vCPUs (AMD EPYC).", "Together these used 2.3 vCPU-hours."]}}